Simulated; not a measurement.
{"formula": "RbFeS2", "space_group": "C2/c", "property": "band gap", "method": {"name": "HSE06, without phonons or spin–orbit coupling", "program": "dft", "known_error": "In our tests on 44 magnetic insulators of 3d metals, HSE06 missed the measured gap, mostly an edge of absorption, by 0.7 eV on average, and was usually too wide."}, "notes": ["HSE06 can open a false gap in a magnetic chalcogenide, pnictide or intermetallic compound of V, Cr, Fe, Co or Ni that is really a metal, or make a real gap far too wide: in one of our tests three times the measured one.", "Coordinates of k are in the reciprocal axes of the conventional cell.", "The remaining notes are on the crystal's structure and ground state.", "r²SCAN+rVV10 can choose the wrong magnetic order, or give one to a crystal that really has none."], "values": {"band_gap_eV": 2.49, "gap_type": "indirect", "valence_top_at": "zone-boundary point k = (0, 0, 0.5)", "conduction_bottom_at": "zone-boundary point k = (0, 1, 0)", "least_direct_gap_eV": 2.68, "least_direct_gap_at": "zone-boundary point k = (0, 0, 0.5)"}, "structure": {"cell": {"a": 7.14, "b": 11.604, "c": 5.44, "beta": 112.36}, "sites": [["Rb", "4e", 0, 0.1442, 0.25], ["Fe", "4e", 0, 0.5026, 0.25], ["S", "8f", 0.191, 0.3935, 0.0997]], "relaxed_in": "r²SCAN+rVV10", "starting_structure": "a calculated one from the Materials Project"}, "ground_state": {"method": "r²SCAN+rVV10", "program": "dft", "energy_above_hull_meV_per_atom": 0, "band_gap_eV": 1.26, "magnetic_order": "antiferromagnetic"}, "run_times": {"this_property": ["HSE06 single point with band energies (8 atoms, 36 k-points, bands at 4 k-points, spin-polarised): 35 s on 16 vCPUs (AMD EPYC)."]}}